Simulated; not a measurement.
{"formula": "AgGaS2", "space_group": "I-42d", "property": "the electronic and static permittivities, Born charges and optical vibrations at Γ", "method": {"name": "the dielectric response, starting from the crystal as relaxed in HSEsol", "program": "our DFT code", "run_in": "HSEsol", "as_run": ["Our DFT code calculated the response to a field and the vibrations at Γ by perturbation theory in HSEsol, for the relaxed crystal. The force constants come from a coarser k-mesh than usual, and are corrected by the change that r²SCAN shows between the two."], "by_quantity": ["birefringence: HSEsol, of the electrons alone, at long wavelengths; in size", "refractive index: HSEsol, of the electrons alone, at long wavelengths"], "in_general": "Perturbation theory gives the electronic permittivity and, except in most magnets, the Born charges. Where it can't take the ground state's functional, another stands in. Harmonic vibrations give the ions' part. Against measurements, r²SCAN's electronic permittivity was typically 5% off (HSE06's 2%), at worst 31% high or 66% low, and the top frequency 3%. Across 120 crystals, r²SCAN's static permittivity was typically 4% off below 20, and 21% above. Our DFT code gives the electrons' response and force constants. A repeat uses VASP. Our own scripts take slopes where runs give only forces or Berry phases, impose symmetry and sum rules, find the modes, and apply Gonze and Lee's formulas."}, "notes": ["Our DFT code calculated the response to a field and the vibrations at Γ by perturbation theory in HSEsol, for the relaxed crystal. The force constants come from a coarser k-mesh than usual, and are corrected by the change that r²SCAN shows between the two."], "values": {"electronic_permittivity": 5.93, "static_permittivity": 8.4, "refractive_index": 2.435, "birefringence": 0.049, "lowest_optical_vibration_at_Γ_in_cm⁻¹": 40, "highest_vibration_at_Γ_without_the_longitudinal_shift_in_cm⁻¹": 372, "highest_vibration_at_Γ_with_the_longitudinal_shift_in_cm⁻¹": 404}, "structure": {"cell": {"a": 5.68, "c": 10.394}, "sites": [["Ag", "4a", 0, 0, 0], ["Ga", "4b", 0, 0, 0.5], ["S", "8d", 0.2873, 0.25, 0.125]], "relaxed_in": "HSEsol", "starting_structure": "a measured one from the Crystallography Open Database"}, "notes_on_the_results": {"notes": ["Electronic permittivity ε∞, with the ions held: 6.01 in the plane of a and b and 5.77 along c, with a mean of 5.93. Well below the gap and above the vibrations, the mean gives a refractive index of 2.435, and the birefringence is 0.049, with the lower index for a field along c.", "Born charges in e, as means over directions: Ag +1.03, Ga +2.76, S −1.90 (principal values −2.70, −1.69 and −1.29).", "Static permittivity, with the ions free and the cell held: 8.38 in the plane of a and b and 8.56 along c, with a mean of 8.44. Of the 2.52 that the ions add to the mean, 0.86 comes from the vibration at 327 cm⁻¹ (kinetic energy 61% S and 39% Ga), 0.60 from that at 217 cm⁻¹ (81% S and 12% Ga) and 0.32 from that at 371 cm⁻¹ (81% S and 19% Ga). The lowest vibration that adds 0.1 or more is at 162 cm⁻¹ (62% Ga, 19% Ag and 19% S), and adds 0.13. The polar vibrations' mean frequency, weighted by what each adds and taken over inverse squares, is 262 cm⁻¹. That leaves out those under 162 cm⁻¹, which together add only 0.07.", "Optical vibrations at Γ, without the longitudinal shift, in cm⁻¹: 40* (×2), 63, 70*, 102* (×2), 162* (×2), 195, 217*, 231* (×2), 254, 301, 327* (×2), 340, 370, 371*, 372* (×2). Those marked * are infrared-active. The lowest one's kinetic energy is 81% Ag and 14% S, and the highest one's 82% S and 18% Ga. With the field that a long polar wave brings, the highest frequency in any direction is 404 cm⁻¹, and that vibration's kinetic energy is 76% S and 24% Ga."]}, "run_times": {"this_calculation": ["Our DFT code, HSEsol DFPT Γ-point phonons with their ground state (8 atoms, 32 k-points): 4.3 min on 16 vCPUs (Intel Xeon).", "Our DFT code, r²SCAN DFPT Γ-point phonons with their ground state (8 atoms, 32 k-points): 2.0 min on 4 vCPUs (Intel Xeon).", "Our DFT code, r²SCAN DFPT Γ-point phonons with their ground state (8 atoms, 5×5×5 k-mesh): 79 s on 16 vCPUs (AMD EPYC).", "Our DFT code, HSEsol single point (8 atoms, 3×3×3 k-mesh): 12 s on 16 vCPUs (Intel Xeon).", "Our DFT code, HSEsol DFPT permittivity and Born charges with their ground state (8 atoms, 3×3×3 k-mesh, 4×4×4 k-mesh for the field's response in a reduced basis, 3×3×3 k-mesh for the exact exchange in that response): 11 min on 16 vCPUs (Intel Xeon).", "Together these used 4.6 vCPU-hours."]}}